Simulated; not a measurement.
{"formula": "Rb2Pt(CN)4", "space_group": "Imma", "property": "point defect", "of": {"defect": "Ba on Rb's site", "site": ["Rb", "4e", 0, 0.25, 0.7221]}, "method": {"name": "DD-RSH-CAM supercell at one k-point, with the atoms held where r²SCAN left them after a search in PBEsol, and corrected for its size", "program": "VASP 6.6.1, with our DFT code for the band gap and the permittivities, and pydefect 0.10.1 for the correction", "known_error": "Seventeen donors' levels were 0.19 eV from measured ones on average, but the six deeper than 0.1 eV were 0.4 off and the worst 1.7."}, "notes": ["Charges from +1 to −1 were calculated, in a supercell of 66 atoms whose images lie 11.2 Å apart. There, at one mean-value k-point, away from Γ, VASP relaxed eleven defect structures with PBEsol, and then, with r²SCAN, the best at each charge that the defect held. A relaxation stops, often at its first step in the second functional, once it is predicted to gain under 4 meV more in the first or 8 meV in the second, and that gain is counted. One that runs out of steps may have up to 50 meV left. The size correction (after Kumagai and Oba) uses a static permittivity of 4.6 to 5.6 by axis. Of two sites it is on the one that is lowest at a charge of +1, by 0.63 eV in PBEsol. Its other charges were started only there, and on another site its levels may differ.", "Only the nearest neighbours are listed, so longer bonds may be left out.", "The remaining notes are on the crystal's structure and ground state.", "The gap in r²SCAN is typically 20 to 30% too narrow, by our tests.", "With spin–orbit coupling a gap in r²SCAN is usually too narrow, so it needn't be nearer the real one than the gap without."], "caution": "Some of these results are doubtful; see the notes after them.", "values": {"host_band_gap_eV": 5.88, "stable_charges": [1, 0], "further_charges_may_be_stable": true, "transition_levels": [{"charges": "+1/0", "above_valence_band_eV": null, "below_conduction_band_eV": null}]}, "structure": {"cell": {"a": 7.435, "b": 11.167, "c": 11.184}, "sites": [["Rb", "4a", 0, 0, 0], ["Rb", "4e", 0, 0.25, 0.7221], ["Pt", "4c", 0.25, 0.25, 0.25], ["C", "8g", 0.25, 0.0727, 0.25], ["C", "8i", 0.2373, 0.25, 0.0733], ["N", "8g", 0.25, 0.5315, 0.25], ["N", "8i", 0.2206, 0.25, 0.9699]], "relaxed_in": "r²SCAN", "starting_structure": "a measured one from the Crystallography Open Database"}, "ground_state": {"method": "r²SCAN", "program": "our DFT code", "energy_above_hull_meV_per_atom": 0, "magnetic_order": "none"}, "notes_on_the_results": {"notes": ["VASP then ran DD-RSH-CAM on two of the defect's structures and on the perfect cell, with the atoms held. Those are the states that were stable in r²SCAN or might become so, and the hybrid hasn't tested any other charge. The valence-band top is the perfect cell's highest level, moved by r²SCAN's step from its k-point to the true top, and the gap of 5.9 eV is DD-RSH-CAM's by our DFT code. These values leave out spin–orbit coupling, which narrows the ground state's gap by 0.19 eV. DD-RSH-CAM's share of exact exchange falls from 100% at short range to 39% at long range, which is the inverse of the crystal's electronic permittivity, and is half way between at 0.4 Å. Where a band edge is made of d levels whose shell isn't full, DD-RSH-CAM's gap can be far too wide: by 1 to 3 eV in the monoxides from MnO to NiO (Liu et al., 2020, J. Phys.: Condens. Matter 32, 015502). In our tests it is 0.7 eV too wide in TiO₂, whose shell is empty, and in LiCoO₂, whose cobalt has no moment, it is 6.5 eV where HSE06 gives 4.2.", "As the Fermi level rises through the gap, the defect's charge goes from +1 to 0. (+1/0) isn't settled: at a charge of 0, no state was found that holds its electron, but with a calculated band mass of 0.65 free-electron masses that would be bound too tightly for a hydrogen-like model. It isn't known whether the defect can turn negative.", "Counting from the valence-band top, the study from r²SCAN's energies, in HSE06's gap of 3.5 eV, has (+1/0) not settled.", "At a charge of +1, it has 8 N at 2.85 to 3.09 Å, where Rb had 8 N at 2.99 to 3.22 Å.", "In DD-RSH-CAM some of the charge is in a band at a charge of 0, so that state is left out.", "At a charge of −1 the extra electrons spread widely from each of the search's usual starting structures that settled in PBEsol, whose conduction band lies too low. So four distorted starting structures were relaxed again at a k-point where that band lies 0.12 eV higher. None gave a settled structure with those electrons localised in the gap. A DX centre isn't ruled out.", "These further numbers aren't settled. A state at a charge of 0 isn't counted, since some of the charge is in a band. If it is counted, then by DD-RSH-CAM's own states, at +1 and 0, (+1/0) lies 0.56 eV below the conduction-band bottom. The energy of so spread an electron depends on the cell. At its one k-point, the perfect crystal's lowest empty level lies 0.34 eV above the conduction-band bottom, and the electron gains up to 0.61 eV by exchange with itself."]}, "run_times": {"this_property": ["Our DFT code, r²SCAN DFPT permittivity and Born charges with their ground state (22 atoms, 32 k-points, further k-points of its own for the field's response): 46 s on 16 vCPUs (AMD EPYC).", "Our DFT code, RPA@r²SCAN dielectric matrix at one q-point with its ground state (22 atoms, 3 k-points, 1,937 empty bands, 150 eV screening cutoff): 67 s on 16 vCPUs (AMD EPYC).", "Our DFT code, DD-RSH-CAM single point (22 atoms, 3×3×3 k-mesh): 86 s on 16 vCPUs (AMD EPYC).", "Our DFT code, DD-RSH-CAM's screened stand-in single point with band energies (22 atoms, 3×3×3 k-mesh, bands at 1 k-point): 98 s on 16 vCPUs (AMD EPYC).", "Our DFT code, HSE06 single point with band energies (22 atoms, 3×3×3 k-mesh, bands at 1 k-point): 1.8 min on 16 vCPUs (AMD EPYC).", "Our DFT code, r²SCAN single point with band energies (22 atoms, 45 k-points, bands at 4 k-points): 14 s on 4 vCPUs (AMD EPYC).", "Our DFT code, r²SCAN DFPT Γ-point phonons, permittivity and Born charges with their ground state (22 atoms, 32 k-points, further k-points of its own for the field's response): 7 s on one H100 GPU.", "pydefect, finite-size charge corrections, 11 runs: 2 to 3 s each on 4 vCPUs (AMD EPYC), summing to 23 s.", "Its runs, timed or not, include those on the perfect crystal, and the semilocal search for the defect's structures."]}}